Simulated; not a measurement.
{"formula": "La2MnPd4Ge3", "space_group": "P-4m2", "property": "relaxed structure and formation energy", "method": {"name": "r²SCAN", "program": "dft", "known_error": "On magnetic metals in our tests, it missed measured formation enthalpies by 0.08 eV per atom and volumes by 2% on average. Its competing phases and elements may have used any of our builds. Put on one zero, their energies agreed within 0.13 meV per atom in nine of ten, but about one magnetic run in fifty ended in another state."}, "notes": ["A learned potential took the relaxation's first steps, and DFT finished it. No distortion of lower symmetry was looked for, except any that an order of spins or orbitals brings, so the crystal may be unstable against one.", "The hull is built from a list of measured and predicted phases of these elements, in the same method. Most of those were relaxed by a learned potential and then loosely by DFT, which in a few left the potential's cell as it was.", "In our tests the cohesive energies of 22 transition metals missed by 0.4 eV per atom on average, and a compound carries its elements' errors in proportion.", "The states at the Fermi level are averaged over about 0.1 eV.", "A label such as Pd1 counts that element's sites, in the structure's order.", "Our list of phases has no other structure of this formula, so none was compared.", "r²SCAN can give a metal moments that are too large, or that the real one lacks, and can choose the wrong order."], "values": {"formation_energy_eV_per_atom": -0.823, "energy_above_hull_meV_per_atom": 40, "cohesive_energy_eV_per_atom": 4.74, "band_gap_eV": 0.0, "states_at_fermi_level_per_eV_per_atom": 0.46, "unenhanced_sommerfeld_coefficient_mJ_per_K2_per_mol_of_atoms": 1.07, "density_g_per_cm3": 8.29, "volume_Å3_per_atom": 19.56, "magnetic_order": "antiferromagnetic", "kind_of_order_is_decided_in_this_method": true, "net_moment_μB_per_formula_unit": 0.0, "dimensions_of_bonding": 3, "is_polar": false, "nearest_neighbours_Å": {"Pd–Ge": 2.49, "Mn–Pd": 2.56, "La–Ge": 3.32}, "neighbours": {"La": "6 Ge (4 at 3.32 and 2 at 3.39 Å), 8 Pd at 3.34 Å and 2 Mn at 3.39 Å [1 more Ge at 3.83 Å]", "Mn": "4 Pd at 2.56 Å, 4 Ge at 3.09 Å and 4 La at 3.39 Å", "Pd1 and Pd2": "4 Ge at 2.54 Å, 4 Pd at 3.09 Å and 4 La at 3.34 Å", "Pd3": "3 Ge (1 at 2.49 and 2 at 2.56 Å), 2 Mn at 2.56 Å and 4 La at 3.34 Å", "Ge1": "4 Pd at 2.56 Å, 4 Mn at 3.09 Å and 4 La at 3.39 Å [distorted cuboctahedron]", "Ge2": "5 Pd (1 at 2.49 and 4 at 2.54 Å) and 4 La at 3.32 Å [1 more La at 3.83 Å]"}, "lowest_mixture_of_other_formulas": [{"formula": "La2Pd3Ge3", "space_group": "Pmmn", "share_of_atoms": 0.8, "formation_energy_eV_per_atom": -0.944, "structure_is_by_analogy": true}, {"formula": "MnPd", "space_group": "P4/mmm", "share_of_atoms": 0.2, "formation_energy_eV_per_atom": -0.544, "structure_is_from": "the Materials Project"}], "energy_above_that_mixture_meV_per_atom": 40}, "structure": {"cell": {"a": 4.368, "c": 10.249}, "sites": [["La", "2g", 0, 0.5, 0.2534], ["Mn", "1a", 0, 0, 0], ["Pd", "1c", 0.5, 0.5, 0.5], ["Pd", "1d", 0, 0, 0.5], ["Pd", "2g", 0, 0.5, 0.8697], ["Ge", "1b", 0.5, 0.5, 0], ["Ge", "2g", 0, 0.5, 0.6271]], "relaxed_in": "r²SCAN", "before_relaxation": {"source": "a calculated one from the Alexandria database", "space_group": "P-4m2", "cell": {"a": 4.386, "c": 10.279}, "sites": [["La", "2g", 0, 0.5, 0.2487], ["Mn", "1a", 0, 0, 0], ["Pd", "1c", 0.5, 0.5, 0.5], ["Pd", "1d", 0, 0, 0.5], ["Pd", "2g", 0, 0.5, 0.8676], ["Ge", "1b", 0.5, 0.5, 0], ["Ge", "2g", 0, 0.5, 0.6265]]}}, "notes_on_the_results": {"notes": ["The formation energy is relative to double hcp La, antiferromagnetic δ-Mn (lower in r²SCAN than its usual form), fcc Pd (ferromagnetic in r²SCAN, unlike the real metal; the moments lower that metal by about 10 meV per Pd atom) and diamond Ge."]}, "run_times": {"relaxation_and_ground_state": ["The learned potential PET-OMat, first guess at the structure, which DFT may not use (10 atoms): 7 s on 4 vCPUs (Intel Xeon).", "r²SCAN single point, 6 runs (10 atoms, spin-polarised): from 18 s (64 k-points) to 45 s (432 k-points) on 4 vCPUs (AMD EPYC), summing to 2.8 min.", "r²SCAN single point, 6 runs (20 atoms, spin-polarised): from 17 s (96 k-points, light settings) to 54 s (243 k-points) on 16 vCPUs, summing to 3.2 min.", "r²SCAN relaxation, 2 runs (spin-polarised, 5 steps): 28 s (10 atoms, 196 k-points) and 49 s (20 atoms, 100 k-points) on 16 vCPUs (AMD EPYC).", "r²SCAN single point with band energies (20 atoms, 243 k-points, bands at 60 k-points, spin-polarised): 78 s on 16 vCPUs (AMD EPYC).", "Together these used 1.7 vCPU-hours."]}}